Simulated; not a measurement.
{"formula": "Ca2GeO4", "space_group": "I4/mmm", "property": "core-level binding energy in X-ray photoemission", "of": {"line": "Ge 3d5/2"}, "method": {"name": "HSE06 without the valence electrons' spin–orbit coupling, with a core electron taken out of one atom in a supercell of 63 atoms, and the valence electrons relaxed (ΔSCF)", "program": "dft", "known_error": "In our tests without moments, this calculation in HSE06 put 15 measured lines of elements past Ti too low by 0.4 to 2.8 eV, so only differences between one element's crystals should be set against measurements."}, "notes": ["The hole leaves the supercell charged. The DFT code adds 0.63 eV for its periodic images, with the electrons' permittivity of 3.7 that it gives in r²SCAN.", "Counted from the valence band's top, an energy tells as much of that top as of the atom's charge, and a spectrum that is counted from the Fermi level would lie higher.", "The energies are the calculation's own, with no measured line to set their scale. In the supercell, the DFT code's search for a lower state of the electrons was off. Satellites, vibrations and surfaces are left out.", "The remaining notes are on the crystal's structure and ground state.", "A real form can lie above another if it is made at high pressure or temperature. DFT can also misrank two forms, as r²SCAN puts rutile above anatase, and hcp Co above bcc.", "The gap in r²SCAN is typically 20 to 30% too narrow, by our tests."], "values": {"binding_energy_from_the_valence_band_top_eV": 28.54, "counted_from": "the valence band's top"}, "structure": {"cell": {"a": 3.73, "c": 11.706}, "sites": [["Ca", "4e", 0, 0, 0.3543], ["Ge", "2a", 0, 0, 0], ["O", "4c", 0, 0.5, 0], ["O", "4e", 0, 0, 0.1614]], "relaxed_in": "r²SCAN", "starting_structure": "a calculated one from the Materials Project"}, "ground_state": {"method": "r²SCAN", "program": "dft", "energy_above_hull_meV_per_atom": 99, "magnetic_order": "none"}, "notes_on_the_results": {"notes": ["The same calculation in plain r²SCAN gives 30.15 eV. Part of that difference is the core's own, and alike in all of the element's crystals.", "The remaining notes are on the crystal's structure and ground state.", "The crystal lies 99 meV per atom above another structure of this formula, a measured one (COD 2104154) in space group Pnma."]}, "run_times": {"this_property": ["HSE06 single point (7 atoms, 72 k-points): 6 s on 16 vCPUs (Intel Xeon).", "r²SCAN DFPT permittivity and Born charges with their ground state (7 atoms, 100 k-points, further k-points of its own for the field's response): 17 s on 4 vCPUs (Intel Xeon).", "pydefect, image-charge correction: 1 s on 4 vCPUs (Intel Xeon).", "HSE06 ΔSCF core-level binding energy from a ground state and a spin-polarised core-hole run (63 atoms, 2×2×2 k-mesh): 11 min on 16 vCPUs (AMD EPYC).", "r²SCAN single point (7 atoms, 72 k-points): 4 s on 4 vCPUs (Intel Xeon).", "r²SCAN ΔSCF core-level binding energy from a ground state and a spin-polarised core-hole run (63 atoms, 2×2×2 k-mesh): 57 s on 16 vCPUs (Intel Xeon).", "Together these used 3.2 vCPU-hours."]}}